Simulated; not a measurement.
{"formula": "Sr2RhCu3As4", "space_group": "P-4m2", "property": "optical response and colour of a metal", "method": {"name": "r²SCAN", "program": "dft", "known_error": "In our tests on 21 metals, its reflectance near 633 nm missed the measured one by 4 percentage points in the median, but by 19 to 28 in copper, TiN and AuAl₂, and in an earlier test by 38 in VN."}, "notes": ["The spectrum is that of independent particles, without local fields or spin–orbit coupling. The free electrons' damping isn't calculated, but taken as 0.1 eV. The transitions between bands are smeared by 0.1 eV, and their lifetimes, which would smooth peaks and dips, are left out.", "A reflectance is a flat surface's at normal incidence, and the colour is that of its mirror reflection in daylight. They and ε are means over polarisations. The film is free-standing and has that mean ε, and the sunlight is AM1.5G. The sphere is far smaller than the wavelength, and a value for a range is a mean over photon energy. The dip is the lowest clear local minimum from 390 to 750 nm, and its place is only rough.", "r²SCAN puts the filled d bands of Cu too high, so any transitions from them begin too low, in a true metal by some tenths of an eV.", "The lowest plasmon is taken as the first energy at which ε₁ rises through zero with an ε₂ under 2, or under 5 if that zero is sharp. The strongest peak of energy loss can lie far higher. Over 8 eV ε₁ often grazes zero, so the plasmon can be many eV wide, and another zero could have counted. Its energy hasn't been tested against measurement."], "structure": {"cell": {"a": 4.366, "c": 9.809}, "sites": [["Sr", "2g", 0, 0.5, 0.2512], ["Rh", "1a", 0, 0, 0], ["Cu", "1b", 0.5, 0.5, 0], ["Cu", "2g", 0, 0.5, 0.6216], ["As", "1c", 0.5, 0.5, 0.5], ["As", "1d", 0, 0, 0.5], ["As", "2g", 0, 0.5, 0.8738]], "relaxed_in": "r²SCAN", "starting_structure": "a calculated one from the Alexandria database"}, "values": {"unscreened_plasma_energy_of_free_electrons_eV": 3.77, "least_unscreened_plasma_energy_over_polarisations_eV": 2.24, "polarisation_of_plasmon_and_onset": "across c", "lowest_plasmon_eV": 14.81, "interband_onset_eV": null, "reflectance_percent": {"450 nm": 34, "550 nm": 42, "633 nm": 53, "650 nm": 54}, "permittivity_at_633_nm": {"ε1": -3.5, "ε2": 8.7}, "dip_in_reflectance": {"wavelength_nm": 460, "reflectance_percent": 33}, "interband_ε2": {"0.5 eV": 94, "0.75 eV": 52, "1 eV": 29, "1.25 eV": 15, "1.5 eV": 9.7, "2 eV": 8.4, "3 eV": 8.5, "5 eV": 8.0}, "plasmonic_quality_−ε1/ε2_at_633_nm": 0.41, "colour_CIELAB": {"L*": 72, "a*": 7, "b*": 11, "C*": 13}, "sunlight_absorbed_by_an_opaque_piece_percent": 42, "daylight_through_a_10_nm_film_percent": 50, "width_of_hyperbolic_range_eV": 0.0, "absorption_of_a_small_sphere_in_water_um2_per_um3": {"400 to 700 nm": 25, "700 to 1350 nm": 6.6}, "mean_interband_ε2_from_800_to_2500_nm": 34}, "ground_state": {"method": "r²SCAN", "program": "dft", "energy_above_hull_meV_per_atom": 115, "magnetic_order": "none"}, "notes_on_the_results": {"notes": ["The free electrons' plasma energy is 3.77 eV (4.3 across c and 2.2 along c). The plasmon is given for light polarised across c, where the crystal conducts best. That polarisation's ε₁ first rises through zero at 2.62 eV, but with an ε₂ of 6.0 that is too damped to count as a plasmon. The lowest zero that is sharp, or has little loss, is the plasmon at 14.81 eV.", "Up to 8 eV, the mean ε₂ of the transitions between bands has a local peak of 9.1 at 2.9 eV. For light polarised across c, the ε₂ of the transitions between bands is already over 1 at 0.3 eV, the lowest energy that is looked at, so no onset is given. A clear window, in which it stays under 1 just above the plasmon, is looked for only where the plasmon lies under 5 eV.", "At 633 nm, by axis, ε is −7.0 + 8.5i across c and 3.3 + 9.2i along c. Depending on the polarisation, it reflects 62% across c and 36% along c, a contrast of 26 points.", "Between 0.5 and 5 eV, a small sphere of it in water absorbs with its most prominent peak at 2.20 eV, where its cross-section for each volume is 30 μm² per μm³ and ε is −3.9 + 6.5i for the polarisation that absorbs most. By 5 eV that cross-section has risen further, to 54. The sphere's plasmon needs ε₁ near −3.5 and a small ε₂.", "From 1.52 eV to 2.62 eV, ε₁ is negative for one polarisation and positive for another, and that is the widest of several such stretches. But to count as hyperbolic it has to be larger in size than ε₂ in both, and no such range is 0.05 eV wide. Within that stretch it comes nearest at 2.24 eV, where ε is −3.2 + 6.7i across c and 3.3 + 6.8i along c."]}, "run_times": {"this_property": ["r²SCAN single point with independent-particle optics (10 atoms, 294 k-points, 147-point k-mesh for the optics, 148 bands, k·p interpolation between the k-points): 2.2 min on 4 vCPUs (Intel Xeon)."]}}